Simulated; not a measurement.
{"fragment": "NH3", "formula": "H3N", "face": "Ru(0001)", "about": "Part of a network of reactions for the thermal atomic layer deposition of Ru on itself. The slab was cut from the crystal at rev-vdW-DF2's lattice (a = 2.711, c = 4.276 Å), and is 6.4 Å thick, with its lowest 50% of atoms held. In rev-vdW-DF2's tests of this slab with Cl, CO and an adatom, a finer k-mesh than the energies' moved an energy of adsorption by up to 0.01 eV (0.5%), a wider cell (where the site was the same) by 0.01 eV (0.6%), and more held layers by 0.07 eV (3.3%), where the percentages are of those energies' mean size.", "method": "Plane-wave PAW DFT. rev-vdW-DF2 made the structures and vibrations, from starts that learned potentials proposed, and r²SCAN+rVV10, optB88-vdW and RPBE are single points on those structures. optB88-vdW is close kin to rev-vdW-DF2, so their agreement shows little, and RPBE has no dispersion, so it binds large fragments too weakly. A star marks what is adsorbed. Each fragment is alone in its cell on a clean face, where a film that grows is crowded and rough. Energies are electronic, with no zero-point energy unless they say so. The slab is Ru64, with its lowest 32 atoms held, in a cell of 1.02 nm² by 22.5 Å, with a dipole correction. Its k-mesh is 2×2 shifted for structures and 3×3 shifted for energies, which are extrapolated from a Gaussian smearing of 0.2 eV. Each energy had a search for lower electronic states. rev-vdW-DF2's also tested for a magnet, and the other methods have spin only where it found one. Free molecules and solids were relaxed in rev-vdW-DF2 too, in cells and meshes of their own, and each method has one cutoff for them and the slab. Atoms count as bonded within 1.22 times the sum of their covalent radii plus 0.1 Å, and hollows of different stacking aren't told apart. Wavenumbers are with the slab held still, so by the reduced mass the stretch of a bond to one of its atoms is too low, by up to about half where that atom is much the lighter.", "search": "The learned potential PET-MAD relaxed 32 starts, which were made by docking it at random sites. It then tried 16 changes to the lowest. Another learned potential relaxed 96 more starts. DFT relaxed 2 of the proposed structures.", "known_errors": ["Against 9 binding energies of H, O and small molecules on Ru, Rh and Ir, derived from measurements, the mean absolute error was 0.33 eV (29% of the mean size) in rev-vdW-DF2, 0.49 (43%) in r²SCAN+rVV10, 0.33 (29%) in optB88-vdW and 0.29 (25%) in RPBE. In rev-vdW-DF2, all of them were too strong. RPBE's error is mostly that of NH₃ and two alkanes, which it binds too weakly or not at all. In rev-vdW-DF2, 7 differences between them of over 0.2 eV (0.61 on average) were 25% off, and 100% had the right sign. So rev-vdW-DF2 missed our pass mark (0.2 eV and 25%, with differences under 50% off and 85% right in sign). Trends between faces are barely tested. No measured case had a halogen, a precursor or a large ligand, or was on Mo or a compound.", "A random 75 early fragments were searched again, about three times as hard and from another seed. In rev-vdW-DF2 that found a state over 0.1 eV lower (3% of a mean formation energy) in 6 of them, by at most 0.8 eV. The larger ones among them had had about 50 to 65 starts on PET-MAD, where later ones have 112."], "adsorption_energy_eV": {"reaction": "NH3(g) → NH3*", "rev-vdW-DF2": -1.19, "r²SCAN+rVV10": -1.3, "optB88-vdW": -1.17, "RPBE": -0.64, "range": "0.66 eV, 61% of their mean size (0.13 eV without RPBE)", "signs": "agree"}, "desorption": {"about": "Whole, by detailed balance with an ideal gas, assuming that every collision sticks with no barrier, on 15 sites a nm². It may react sooner. The adsorbate's atoms vibrate harmonically on a rigid slab, with imaginary modes and those under 50 cm⁻¹ raised to that, which understates the entropy of what is loosely bound.", "°C": [200, 300, 400], "rev-vdW-DF2_zero_point_change_on_adsorbing_eV": 0.1, "free_energy_of_adsorption_at_10_Pa_eV": {"rev-vdW-DF2": [-0.06, 0.16, 0.37], "r²SCAN+rVV10": [-0.17, 0.04, 0.26], "optB88-vdW": [-0.04, 0.18, 0.39], "RPBE": [0.49, 0.7, 0.92]}, "log10_rate_constant_per_s": {"rev-vdW-DF2": [3.7, 5.6, 7.0], "r²SCAN+rVV10": [2.4, 4.6, 6.1], "optB88-vdW": [3.9, 5.8, 7.2], "RPBE": [9.5, 10.4, 11.1], "range": [7.1, 5.8, 5.0], "range_without_RPBE": [1.5, 1.2, 1.1]}}, "in_rev-vdW-DF2": {"bonded": "N to 1 Ru", "bonds_to_the_slab_Å": {"N1–Ru(s)": [2.2]}, "own_bonds_Å": {"N1–H2": 1.02, "N1–H3": 1.02, "N1–H4": 1.02}, "bader_charge_e": 0.13, "bader_charges_e": {"N1": -1.01, "H2": 0.38, "H3": 0.38, "H4": 0.38}, "work_function_eV": {"clean": 5.3, "with_it": 4.46}, "d_band_centre_of_the_bonded_atoms_when_clean_eV": -1.46, "largest_move_of_a_slab_atom_Å": 0.06, "wavenumbers_cm-1": "56 116 119 344 589 590 1151 1576 1577 3308 3426 3427", "structure_Å": "N1 0.00 0.00 2.26; H2 -0.68 0.68 2.62; H3 0.93 0.25 2.62; H4 -0.24 -0.93 2.62; Ru(s) 0.00 0.00 0.06"}, "run_times": ["a search for a fragment's poses with the learned potential PET-MAD (68 atoms): 71 s on 16 vCPUs (AMD EPYC).", "relaxations with a learned potential, and not DFT (68 atoms): 8 s on one shared H100.", "rev-vdW-DF2 relaxation of a slab, 3 runs (64 to 68 atoms): 29 to 90 s each on 16 vCPUs (AMD EPYC).", "rev-vdW-DF2 single point on a slab, with a search for lower electronic states, 3 runs (64 to 68 atoms): 16 to 310 s each on 16 vCPUs (AMD EPYC).", "r²SCAN+rVV10 single point on a slab, with a search for lower electronic states, 2 runs (64 to 68 atoms): 98 to 130 s each on 16 vCPUs (AMD EPYC).", "optB88-vdW single point on a slab, with a search for lower electronic states, 2 runs (64 to 68 atoms): 31 to 32 s each on 16 vCPUs (AMD EPYC).", "RPBE single point on a slab, with a search for lower electronic states, 2 runs (64 to 68 atoms): 24 s each on 16 vCPUs (AMD EPYC).", "rev-vdW-DF2 force constants of an adsorbate by finite differences in the DFT code (68 atoms): 244 s on 16 vCPUs (AMD EPYC)."]}